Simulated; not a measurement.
{"formula": "LiFe3Cl9", "space_group": "Cc", "property": "Bader charges", "method": {"name": "r²SCAN+U+rVV10 (U = 2.5 eV on Fe), with Bader's analysis of the density", "program": "our DFT code", "known_error": "In our tests on over 100 crystals, our DFT code's and VASP's mean charges of an element differed by 0.01 e in the median, and by about 0.3 e at most, in perchlorates, where our DFT code's match a calculation with all the electrons."}, "notes": ["Sites are numbered by element in the order of the structure's list, and are given only where an element's atoms differ by 0.05 e or more.", "A Bader charge is not an oxidation state: in a salt it's usually smaller, and in an alloy it also counts how the atoms share the space.", "Our own script averages the atoms' charges, and gives any maximum of the density on a bond between two like atoms of a non-metal or metalloid to those atoms.", "The remaining notes are on the crystal's structure and ground state.", "In our tests on five chlorides and bromides, the gap in r²SCAN with a U was up to 1.5 eV too narrow.", "r²SCAN+U+rVV10 can choose the wrong magnetic order, or give one to a crystal that really has none."], "caution": "The crystal's structure or ground state is in some doubt; see the notes after the results.", "structure": {"cell": {"a": 14.16, "b": 10.596, "c": 11.872, "beta": 126.2}, "sites": [["Li", "4a", 0, 0.13, 0], ["Fe", "4a", 0.0817, 0.3611, 0.8212], ["Fe", "4a", 0.2112, 0.1528, 0.6584], ["Fe", "4a", 0.3462, 0.453, 0.6623], ["Cl", "4a", -0.0447, 0.3191, 0.8664], ["Cl", "4a", 0.0311, 0.4781, 0.189], ["Cl", "4a", 0.0719, 0.1849, 0.6983], ["Cl", "4a", 0.1746, 0.0296, 0.0516], ["Cl", "4a", 0.1872, 0.3094, 0.5169], ["Cl", "4a", 0.2599, 0.3557, 0.0248], ["Cl", "4a", 0.3418, 0.494, 0.3426], ["Cl", "4a", 0.3797, 0.1596, 0.8552], ["Cl", "4a", 0.5046, 0.3629, 0.6963]], "relaxed_in": "r²SCAN+U+rVV10 (U = 2.5 eV on Fe)", "starting_structure": "a calculated one from the Alexandria database"}, "values": {"mean_charges_e": {"Li": 0.9, "Fe": 1.51, "Cl": -0.6}, "charges_of_unlike_sites_e": {"Fe1": 1.61, "Fe2": 1.61, "Fe3": 1.33, "Cl1": -0.61, "Cl2": -0.5, "Cl3": -0.59, "Cl4": -0.62, "Cl5": -0.59, "Cl6": -0.6, "Cl7": -0.73, "Cl8": -0.51, "Cl9": -0.71}, "mean_basin_volumes_Å3": {"Li": 3.6, "Fe": 12.0, "Cl": 33.1}}, "ground_state": {"method": "r²SCAN+U+rVV10", "program": "our DFT code", "energy_above_hull_meV_per_atom": 105, "magnetic_order": "antiferromagnetic"}, "notes_on_the_results": {"notes": ["The basins leave out 6% of the cell, where the density is under 0.001 electrons per bohr³.", "The remaining notes are on the crystal's structure and ground state.", "The crystal's relaxation moved far from the starting structure."]}, "run_times": {"this_property": ["Our DFT code, r²SCAN+U+rVV10 single point with Bader charges (52 atoms, 30 k-points, spin-polarised): 7.8 min on 16 vCPUs (Intel Xeon)."]}}